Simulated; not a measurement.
{"formula": "Bi5Ga3Cl12", "space_group": "R-3c", "property": "refractive index and optical absorption", "method": {"name": "r²SCAN+rVV10 by independent particles, moved to HSE06's gap, without excitons, local fields, phonons or spin–orbit coupling", "program": "dft", "known_error": "In our tests on 54 crystals with direct gaps over 1.2 eV, it missed the refractive index measured below the gap by 3% on average, while Abbe numbers were about a quarter too high, and absorption near the edge was often only half the measured."}, "notes": ["If p, d or f levels of Bi form a band edge, spin–orbit coupling mixes them, which can brighten a weak or forbidden transition, though not one that parity forbids.", "The onsets share the error of HSE06's gap. In our tests on 56 compounds of Tl, Pb or Bi, HSE06 without spin–orbit coupling missed the measured gap by 0.5 eV on average, and was usually too wide.", "Coordinates of k are in the reciprocal axes of the conventional cell.", "The remaining notes are on the crystal's structure and ground state.", "A measured crystal that otherwise matches it is reported with a distortion to a lower symmetry, which the calculated one lacks.", "Without spin–orbit coupling, the gap in r²SCAN+rVV10 of a compound of Pb, Bi or Po can be far wider than the real one, as it is in PbTe and Bi₂Te₃.", "With spin–orbit coupling a gap in r²SCAN+rVV10 is usually too narrow, so it needn't be nearer the real one than the gap without."], "caution": "Some of these results are doubtful; see the notes after them.", "structure": {"cell": {"a": 11.753, "c": 29.934}, "sites": [["Bi", "12c", 0, 0, 0.1714], ["Bi", "18e", 0.1606, 0, 0.25], ["Ga", "18e", 0.5256, 0, 0.25], ["Cl", "36f", 0.0046, 0.4226, 0.1902], ["Cl", "36f", 0.0558, 0.2169, 0.4095]], "relaxed_in": "r²SCAN+rVV10", "starting_structure": "a calculated one from the Materials Project"}, "values": {"refractive_index_at_long_wavelengths": 2.32, "electronic_permittivity": 5.38, "refractive_index_at_589_nm": 2.62, "refractive_index_at_589_nm_by_polarisation": {"across c": 2.49, "along c": 2.85}, "birefringence_at_long_wavelengths": 0.226, "birefringence_at_589_nm": 0.355, "abbe_number": null, "onset_of_direct_absorption_at_1_per_μm_eV": 2.46, "onset_above_band_gap_eV": 0.06, "onset_of_direct_absorption_at_10_per_μm_eV": 2.5, "direct_absorption_at_589_nm_per_μm": 0, "efficiency_of_an_ideal_solar_cell_0.5_μm_thick_by_direct_absorption_percent": 12.3}, "ground_state": {"method": "r²SCAN+rVV10", "program": "dft", "energy_above_hull_meV_per_atom": 0, "magnetic_order": "none"}, "notes_on_the_results": {"notes": ["Every transition is moved up by 0.39 eV, which makes the least direct gap 2.46 eV, as in HSE06. The band gap in HSE06 is 2.40 eV, and without phonons nothing is absorbed between the two.", "The transition across r²SCAN+rVV10's least direct gap, at the zone-boundary point k = (0, 0.5, 1), is weak: its Kane energy 2|p|²/m is 0.08 eV, as a mean over polarisations (0.11 across c and 0.00 along c). Several states lie at each end, and the Kane energy is summed over those at one end. The first transition at that point whose mean Kane energy is 1 eV or more lies 0.54 eV higher. But absorption is strong just above that gap, so the transition across the least direct gap doesn't describe the edge.", "The polarisations' onsets lie close together: their spread, from where one reaches 1 per μm to where all do, is 0.01 eV.", "Up to 9 eV, the mean ε₂, smoothed by 0.1 eV, has 5 peaks, of which the lowest in energy and the most prominent are 2.7 at 2.6 eV, 7.5 at 3.1 eV, 6.3 at 3.8 eV and 12 at 5.0 eV.", "The mean index rises by 0.4623 from 656 to 486 nm, for an Abbe number of 3.5, which doesn't count, since the crystal absorbs at or near those wavelengths.", "Sunlight (AM1.5G) offers 7.5 mA/cm² above the band gap of 2.40 eV, of which a film 500 nm thick on a mirror, with no reflection at its front, absorbs 6.4 by direct transitions. With only the radiative loss of a perfect absorber with that gap, a film's efficiency would be 12.3%.", "Spin–orbit coupling, which is left out, narrows the least direct gap by 0.47 eV, and may move the onsets by as much. The absorption at 589 nm could then be much stronger. A solar cell's efficiency could be far from this one.", "The remaining notes are on the crystal's structure and ground state.", "The ground state's band edges weren't searched for again with spin–orbit coupling, so its gap with that may be too wide."]}, "run_times": {"this_property": ["HSE06 single point with band energies (40 atoms, 9 k-points, bands at 4 k-points): 2.2 min on 32 vCPUs (Intel Xeon).", "r²SCAN+rVV10 single point with independent-particle optics (40 atoms, 16 k-points, 406 bands, k·p interpolation between the k-points): 1.7 min on 16 vCPUs (Intel Xeon).", "r²SCAN+rVV10 single point with independent-particle optics (40 atoms, 16 k-points, 1 k-point for the optics, 74 empty bands): 89 s on 16 vCPUs (Intel Xeon).", "Together these used 2.0 vCPU-hours."]}}